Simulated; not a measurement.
{"formula": "AlC3NH8Cl2", "space_group": "P-1", "property": "refractive index and optical absorption", "method": {"name": "r²SCAN+rVV10 by independent particles, moved to HSE06's gap, without excitons, local fields, phonons or spin–orbit coupling", "program": "dft", "known_error": "In our tests on three crystals of molecules or rare-gas atoms the refractive index was 6 to 9% too high, partly because their relaxed cells are denser than the measured ones."}, "notes": ["The onsets rest on HSE06's gap, which is too narrow in such crystals, and leave out excitons, which lower a real edge and so take back much of that error, or reverse it. In our two tests, that gap lay 0.3 and 0.4 eV above the measured edge of absorption.", "Coordinates of k are in the reciprocal axes of the conventional cell.", "The remaining notes are on the crystal's structure and ground state.", "In a crystal of molecules, the gap in r²SCAN+rVV10 was typically 35 to 45% narrower than by G₀W₀ in our tests."], "structure": {"cell": {"a": 6.694, "b": 7.254, "c": 8.063, "alpha": 91.13, "beta": 112.58, "gamma": 110.58}, "sites": [["N", "2i", 0.1292, 0.143, 0.1555], ["H", "2i", 0.1501, 0.9028, 0.7635], ["H", "2i", 0.0615, 0.3461, 0.2993], ["H", "2i", 0.1266, 0.1569, 0.42], ["H", "2i", 0.2758, 0.629, 0.5711], ["H", "2i", 0.3851, 0.4351, 0.2052], ["H", "2i", 0.4403, 0.2464, 0.114], ["H", "2i", 0.4625, 0.8754, 0.5836], ["H", "2i", 0.4944, 0.6705, 0.4897], ["Al", "2i", 0.066, 0.863, 0.0967], ["C", "2i", 0.0369, 0.1884, 0.2859], ["C", "2i", 0.3806, 0.2834, 0.2137], ["C", "2i", 0.4559, 0.7239, 0.5966], ["Cl", "2i", 0.1198, 0.3152, 0.7639], ["Cl", "2i", 0.3631, 0.8033, 0.1214]], "relaxed_in": "r²SCAN+rVV10", "starting_structure": "a calculated one from the Materials Project"}, "values": {"refractive_index_at_long_wavelengths": 1.6, "electronic_permittivity": 2.57, "refractive_index_at_589_nm": 1.62, "refractive_index_at_589_nm_by_polarisation": {"at 46° from c": 1.59, "at 27° from b": 1.62, "at 23° from a": 1.65}, "birefringence_at_long_wavelengths": 0.051, "birefringence_at_589_nm": 0.054, "abbe_number": 60, "onset_of_direct_absorption_at_1_per_μm_eV": 7.33, "onset_above_band_gap_eV": 0.33, "onset_of_direct_absorption_at_10_per_μm_eV": 7.9, "direct_absorption_at_589_nm_per_μm": 0, "efficiency_of_an_ideal_solar_cell_0.5_μm_thick_by_direct_absorption_percent": 0.0}, "ground_state": {"method": "r²SCAN+rVV10", "program": "dft", "energy_above_hull_meV_per_atom": 99, "magnetic_order": "none"}, "notes_on_the_results": {"notes": ["Every transition is moved up by 0.97 eV, which makes the least direct gap 7.22 eV, as in HSE06. The band gap in HSE06 is 7.00 eV, and without phonons nothing is absorbed between the two.", "The transition across r²SCAN+rVV10's least direct gap, at a point near k = (0.06, 0.11, −0.27), is weak: its Kane energy 2|p|²/m is 0.17 eV, as a mean over polarisations. The first transition at that point whose mean Kane energy is 1 eV or more lies 1.71 eV higher.", "Some polarisation reaches 1 per μm at 7.25 eV, and at 7.53 eV all of them do, a spread of 0.28 eV. The first polarisation lies at 17° from b and the last at 25° from c, 87° apart.", "Up to 14 eV, the mean ε₂, smoothed by 0.1 eV, has a peak of 4.1 at 12.6 eV."]}, "run_times": {"this_property": ["HSE06 single point with band energies (30 atoms, 18 k-points, bands at 8 k-points): 19 s on 16 vCPUs (AMD EPYC).", "r²SCAN+rVV10 single point with independent-particle optics (30 atoms, 60 k-points, 125 bands, k·p interpolation between the k-points): 33 s on 16 vCPUs (AMD EPYC).", "r²SCAN+rVV10 single point with independent-particle optics (30 atoms, 60 k-points, 1 k-point for the optics, 56 empty bands): 17 s on 16 vCPUs (Intel Xeon).", "Together these used 18 vCPU-minutes."]}}